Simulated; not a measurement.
{"film": "amorphous In–Ga–Zn oxide (In:Ga:Zn = 1:3:2)", "defect": "two H in an oxygen vacancy", "method": "Plane-wave PAW DFT in VASP 6.6.1, with the potentials In_d, Ga_d_GW, Zn, O and H, at 450 eV, in a periodic amorphous cell of about 72 metal atoms, made self-consistent at the one k-point (¼, ¼, ¼). Each run begins with a rough one in PBEsol, which in a charged cell gives a BRMIX warning, as it starts from neutral atoms. Every run is a single point at a structure that r²SCAN relaxed in our DFT code, in a cell that a learned potential had quenched. A defect's structure is a minimum from a search about one site. It needn't be the lowest there, nor its charge the stable one. The cell has one defect for about 100 O, and a uniform background cancels any charge. Its O are matched to the perfect film's by the least movement, which also names any vacant site, and a distance from the defect is from the nearest of that site and its H. r²SCAN and LAK are meta-GGAs, and HSE06 is a screened hybrid. A quadrupole coupling, as NMR sees it, is C_Q = eQV_zz/h, where V_zz is the largest principal value in size of the electric field gradient at the nucleus, with the atoms at rest and no spin. η is that tensor's asymmetry, from 0 to 1, and near 1 the sign of C_Q means little. Q is 2.85783 for ²H, −25.58 for ¹⁷O, 772 for ¹¹⁵In, 107 for ⁷¹Ga and 122 for ⁶⁷Zn, in mb (Pyykkö, Mol. Phys. 116, 1328, 2018), the last good to 8%. The cores are frozen, so their polarisation is left out. The atoms described are any H, any hydroxyl's O, the nearest metal to any H on metal and, where electrons are trapped, the nearby metal or pair of metals whose spheres gain most s electrons in r²SCAN. Beside an H, those must also match the metals that hold the electrons in our DFT code. If that leaves no O or no metal, the most changed one is added, which is that within 4 Å whose 1s level the defect moves most, up or down. In, Ga and Zn count as bonded to O within 2.65, 2.35 and 2.5 Å, and to H within 2.45, 2.2 and 2.25, and H to O within 1.3.", "film's_making": "The film is modelled by 8 cubic, periodic and stoichiometric cells of 168 atoms, with no surface and no hydrogen of their own. A learned potential cooled each from a melt, at 10 K/ps from 1,900 to 700 K, at no pressure. r²SCAN relaxed the cells to zero pressure, though a cube keeps a shear stress of about 1 GPa, and aged them: it put a vacancy (neutral, and +2) or a proton at each O, or a hydride beside each metal atom, relaxed, undid that and relaxed again, and kept any form that was over 0.04 eV lower with no O–O or metal–metal bond. A wider search can still find lower ones. A sputtered or ALD film isn't made so, and its structure may differ.", "known_errors": "Against PySCF's r²SCAN with all electrons in 11 small molecules, the gradients at In, Ga and Zn were on average 10 to 12% too small with the usual potentials, and 2 to 4% with semicore ones, which free the next s and p shells. With either they were about 4% too small at O, and 3% too large at H. In four cells of amorphous InGaZnO₄, semicore potentials raised In's by 10%, Ga's by 9% and Zn's by 4%. No value here is corrected for that. In five defects' cells with the usual potentials, a cutoff of 600 eV or four k-points moved an element's in r²SCAN by under 1% on average. No larger cell was tried, and no second code has repeated a film.", "lab_check": "Against seven measured couplings of Zn, Ga and O in crystalline oxides and hydroxides, r²SCAN's median miss was 20%, which misses our bar of 15%, LAK's 20% and HSE06's 18%. r²SCAN's were 20 to 26% too small at three Ga, 43% at the one Zn, and up to 17% too large at three O. With semicore potentials, which we tried afterwards, its median miss was 18%. We found none at In or H, or in a film.", "series": "Quadrupole couplings: pairs of H in oxygen vacancies in amorphous In–Ga–Zn oxide (In:Ga:Zn = 1:3:2)", "cell": {"name": "cell 3, site 142", "atoms_with_no_defect": "In12 Ga36 Zn24 O96", "side_Å": 12.78, "film's_density_g/cm³": 5.48}, "charge": "0", "hydrogen_is": "two H on metals", "metals_about_the_vacant_site_in_the_perfect_film": "In2GaZn", "atoms_within_4_Å_of_the_defect_or_described_below,_by_their_numbers_in_this_cell,_xyz_in_Å": "the vacant site: 0.35 -0.57 -1.32; H 167: 0.00 0.00 0.00; H 168: 0.55 -0.86 -2.07; In 9: 1.44 0.51 -0.93; Ga 28: -0.40 -2.13 -1.64; In 11: -0.50 0.38 1.68; O 114: -1.11 1.69 -1.22; O 125: 1.50 -0.62 1.95; O 127: -2.08 -1.43 -1.39; O 115: 2.45 -2.68 -1.71; Zn 48: -2.00 0.29 -2.26; O 102: -2.23 -0.70 1.33; O 82: -0.26 -3.24 -3.10; O 152: 2.07 1.86 0.68; O 149: -0.06 -3.17 -0.16; O 129: 1.31 1.99 -2.41; O 122: -1.68 -0.46 -4.05; O 95: 1.27 0.11 -4.88; O 83: 3.39 -0.13 -0.87; O 101: -1.82 2.21 1.54; Ga 34: 2.18 1.06 2.33; In 5: 1.71 -3.81 -3.31; Ga 31: 3.92 -1.62 -1.79; In 4: -0.51 1.07 -4.80; Ga 12: -2.40 2.56 -0.20; Zn 54: -1.54 -2.55 -4.48; Ga 17: -3.14 -1.78 0.14; O 89: -0.70 -0.70 3.52; O 116: 0.56 1.71 3.20; Ga 21: -0.20 3.06 -2.11; In 6: 1.86 -3.90 -0.03; Ga 22: 1.03 -1.77 3.35", "about_this_form": ["This form is a minimum in r²SCAN, but not in HSE06. Relaxing it in HSE06 in our DFT code led to another structure, with a move of 0.6 Å. All values here, HSE06's included, are at r²SCAN's structure.", "The film doesn't go back once this defect is undone, so its changes include a lasting rearrangement."], "nuclei": [{"nucleus": "²H of atom 167", "is": "an H on metal", "neighbours_(and_how_many_O_each_metal_has)": "In at 1.79 Å (3 O), In at 1.79 Å (5 O); nearest O at 2.36 and 2.54 Å", "C_Q_MHz": {"r²SCAN": 0.081, "LAK": 0.084, "HSE06": 0.083}, "η": {"r²SCAN": 0.34, "LAK": 0.34, "HSE06": 0.34}}, {"nucleus": "²H of atom 168", "is": "an H on metal", "neighbours_(and_how_many_O_each_metal_has)": "Ga at 1.64 Å (3 O), In at 1.99 Å (3 O); nearest O at 2.66 and 2.72 Å", "C_Q_MHz": {"r²SCAN": 0.071, "LAK": 0.074, "HSE06": 0.073}, "η": {"r²SCAN": 0.18, "LAK": 0.17, "HSE06": 0.18}}, {"nucleus": "¹⁷O of atom 95", "is": "the most changed O within 4 Å", "neighbours_(and_how_many_O_each_metal_has)": "Ga at 1.89 Å (5 O), Zn at 1.97 Å (4 O), In at 2.02 Å (4 O)", "from_the_defect_Å": 3.06, "in_the_perfect_film": "Ga at 1.99 Å (5 O), Zn at 2.08 Å (4 O), In at 2.10 Å (5 O), In at 2.18 Å (5 O)", "moved_from_there_Å": 0.42, "in_the_perfect_film_in_r²SCAN": {"C_Q_MHz": -2.54, "η": 0.12}, "C_Q_MHz": {"r²SCAN": 4.74, "LAK": 4.42, "HSE06": 4.89}, "η": {"r²SCAN": 0.29, "LAK": 0.27, "HSE06": 0.33}}, {"nucleus": "¹¹⁵In of atom 9", "is": "the nearest metal to an H on metal", "neighbours": "O at 2.05, 2.10 and 2.20 Å; H at 1.79 and 1.99 Å; nearest metal Zn at 3.08 Å", "from_the_defect_Å": 1.58, "in_the_perfect_film": "O at 2.06, 2.07, 2.10, 2.13 and 2.55 Å; nearest metal Ga at 2.93 Å", "moved_from_there_Å": 1.67, "in_the_perfect_film_in_r²SCAN": {"C_Q_MHz": 244, "η": 0.97}, "C_Q_MHz": {"r²SCAN": -181, "LAK": -181, "HSE06": -189}, "η": {"r²SCAN": 0.51, "LAK": 0.52, "HSE06": 0.54}}, {"nucleus": "⁷¹Ga of atom 28", "is": "the nearest metal to an H on metal", "neighbours": "O at 1.84, 1.84 and 1.84 Å; H at 1.64 Å; nearest metal Zn at 2.97 Å", "from_the_defect_Å": 1.64, "in_the_perfect_film": "O at 1.82, 1.83, 1.85 and 1.85 Å; nearest metal Zn at 2.87 Å", "moved_from_there_Å": 0.18, "in_the_perfect_film_in_r²SCAN": {"C_Q_MHz": 10.9, "η": 0.61}, "C_Q_MHz": {"r²SCAN": 12.6, "LAK": 12.5, "HSE06": 12.9}, "η": {"r²SCAN": 0.31, "LAK": 0.31, "HSE06": 0.34}}], "other_atoms_within_4_Å": {"columns": "the atom (and its neighbours), its distance from the defect in Å, C_Q in MHz in the perfect film in r²SCAN, the same here in r²SCAN, LAK and HSE06, and η here in r²SCAN", "rows": ["In 11 (5 O and 1 H, was 5 O) 1.79 183 206 204 213 0.44", "O 114 (Ga2Zn, was InGa2Zn) 2.36 -1.96 4.46 4.29 4.51 0.16", "O 125 (InGa2) 2.54 4.54 -3.62 -3.43 -3.72 0.35", "O 127 (Ga2Zn) 2.58 3.84 4.88 4.53 5.07 0.40", "O 115 (In2Ga) 2.66 3.99 5.13 4.84 5.28 0.36", "Zn 48 (4 O, was 5 O) 2.67 21.7 29.3 29.7 29.4 0.14", "O 102 (InGa2) 2.69 4.97 4.13 3.71 4.39 0.78", "O 82 (InGaZn) 2.72 4.57 4.43 4.14 4.66 0.68", "O 152 (InGaZn2, was InGaZn) 2.87 4.77 3.65 3.47 3.75 0.84", "O 149 (InGaZn) 2.88 4.73 4.62 4.29 4.79 0.38", "O 129 (InGa2) 2.94 3.54 4.37 4.10 4.56 0.44", "O 122 (InZn3) 3.01 -3.07 -3.24 -3.05 -3.42 0.20", "O 83 (InGaZn) 3.11 5.97 4.98 4.49 5.26 0.54", "O 101 (InGa2Zn, was Ga2Zn) 3.25 4.13 3.16 3.03 3.25 0.59", "Ga 34 (4 O) 3.36 -17.5 -19.3 -19.5 -20.2 0.87", "In 5 (5 O) 3.40 -231 -215 -212 -225 0.23", "Ga 31 (4 O) 3.47 -13.7 -11.2 -11.2 -11.7 0.92", "In 4 (4 O, was 5 O) 3.51 -118 -133 -131 -144 0.40", "Ga 12 (4 O) 3.51 23.3 21.1 21.0 21.7 0.45", "Zn 54 (5 O) 3.61 9.3 9.9 9.9 10.2 0.89", "Ga 17 (4 O, was 5 O) 3.61 -11.1 -14.5 -14.6 -15.1 0.88", "O 89 (InGa3, was Ga3) 3.65 5.57 1.92 1.90 -1.96 0.99", "O 116 (InGa2Zn, was Ga2Zn) 3.67 4.38 2.95 2.75 3.01 0.37", "Ga 21 (4 O) 3.72 -17.7 -18.7 -18.8 -19.7 0.26", "In 6 (5 O) 3.89 -258 270 267 284 0.61", "Ga 22 (5 O) 3.93 23.3 20.5 20.5 21.1 0.98"]}, "run_times": ["r²SCAN ground state, with core levels and field gradients, in VASP, 2 runs (168 to 169 atoms): 757 to 761 s each on 16 vCPUs (AMD EPYC).", "LAK ground state, with core levels and field gradients, in VASP (169 atoms): 689 s on 16 vCPUs (Intel Xeon).", "HSE06 ground state, with core levels and field gradients, in VASP (169 atoms): 2,878 s on 16 vCPUs (AMD EPYC)."]}